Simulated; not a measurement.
{"formula": "ZnTiN2", "space_group": "Pna2_1", "property": "Seebeck coefficient against doping and temperature", "of": {"carriers": "holes"}, "method": {"name": "Boltzmann equation at a constant relaxation time, on HSE06's bands with spin–orbit coupling, as our own script fitted them to its levels and r²SCAN's", "program": "The DFT code and BoltzTraP2 26.3.1", "known_error": "In our only tests with gaps over 1 eV in r²SCAN, on three oxides and TiCoSb, whose gaps reach 2.2 eV, it fell short of all 14 measured coefficients, typically by a third."}, "notes": ["BoltzTraP2 interpolated the bands from 343 k-points that symmetry leaves distinct, and misses further points near the edges by about 2 meV.", "Each mass is that of one parabolic band with as many holes and the same conductivity or Seebeck coefficient.", "The values without an axis are for grains of all orientations side by side.", "While one sign of carrier conducts, the coefficient depends on how the relaxation time changes with energy, and not on its length. The second set of values has scattering in proportion to the density of states, which in doped crystals missed measurements by more, nearly always falling short, and sometimes had the wrong sign.", "Doping only moves the Fermi level in the static crystal's bands, which is crude at 10²¹ per cm³. Phonon drag and polarons are left out, and whether the crystal can be so doped or so heated isn't calculated.", "The remaining notes are on the crystal's structure and ground state.", "The gap in r²SCAN is typically 20 to 30% too narrow, by our tests."], "caution": "Some of these results are doubtful; see the notes after them.", "structure": {"cell": {"a": 5.653, "b": 6.525, "c": 5.189}, "sites": [["Zn", "4a", 0.0867, 0.124, 0], ["Ti", "4a", 0.0835, 0.6258, 0.0008], ["N", "4a", 0.0709, 0.6147, 0.6301], ["N", "4a", 0.0896, 0.1349, 0.6058]], "relaxed_in": "r²SCAN", "starting_structure": "a calculated one from the Materials Project"}, "values": {"net_doping_per_cm3": [1e+18, 1e+19, 1e+20, 1e+21], "seebeck_coefficient_microvolt_per_K": {"300 K": [688, 489, 293, 118], "600 K": [768, 570, 372, 181], "900 K": [814, 616, 418, 224]}, "seebeck_coefficient_with_scattering_by_density_of_states_microvolt_per_K": {"300 K": [650, 452, 257, 88], "600 K": [727, 529, 331, 142], "900 K": [771, 573, 375, 181]}, "seebeck_coefficient_by_axis_microvolt_per_K": {"a": {"300 K": [683, 485, 288, 107], "600 K": [759, 560, 363, 172], "900 K": [805, 606, 408, 215]}, "b": {"300 K": [688, 490, 292, 105], "600 K": [744, 546, 347, 149], "900 K": [782, 584, 386, 190]}, "c": {"300 K": [688, 490, 294, 123], "600 K": [775, 576, 379, 189], "900 K": [821, 623, 425, 231]}}, "conductivity_over_relaxation_time_1e18_per_ohm_m_s": {"300 K": [0.018, 0.18, 1.8, 16], "600 K": [0.016, 0.16, 1.6, 15], "900 K": [0.014, 0.14, 1.4, 13]}, "conductivity_over_relaxation_time_by_axis_1e18_per_ohm_m_s": {"a": {"300 K": [0.0035, 0.035, 0.34, 3.0], "600 K": [0.0029, 0.029, 0.29, 2.6], "900 K": [0.0024, 0.024, 0.24, 2.2]}, "b": {"300 K": [0.01, 0.1, 1.0, 9.3], "600 K": [0.0082, 0.082, 0.81, 7.2], "900 K": [0.0063, 0.063, 0.62, 5.6]}, "c": {"300 K": [0.04, 0.4, 3.9, 37], "600 K": [0.036, 0.36, 3.6, 35], "900 K": [0.033, 0.33, 3.2, 31]}}, "fermi_level_below_the_valence_band_top_eV": {"300 K": [-0.15, -0.09, -0.03, 0.06], "600 K": [-0.35, -0.23, -0.11, 0.03], "900 K": [-0.57, -0.39, -0.21, -0.01]}, "conductivity_mass_in_electron_masses": {"300 K": [1.6, 1.6, 1.6, 1.7], "600 K": [1.8, 1.8, 1.8, 1.9], "900 K": [2.1, 2.1, 2.1, 2.2]}, "seebeck_mass_in_electron_masses": {"300 K": [4.5, 4.5, 4.5, 4.4], "600 K": [4.2, 4.2, 4.2, 4.1], "900 K": [4.0, 4.0, 4.0, 3.9]}, "highest_power_factor_over_relaxation_time_1e10_W_per_m_K2_s": {"300 K": 23, "600 K": 49, "900 K": 65}, "doping_at_that_power_factor_per_cm3": {"300 K": 7e+20, "600 K": 1e+21, "900 K": 1e+21}, "seebeck_coefficient_at_that_power_factor_microvolt_per_K": {"300 K": 141, "600 K": 181, "900 K": 224}, "gap_of_these_bands_eV": 3.53}, "ground_state": {"method": "r²SCAN", "program": "dft", "energy_above_hull_meV_per_atom": 0, "magnetic_order": "none"}, "notes_on_the_results": {"notes": ["The bands are r²SCAN's, corrected by a fit to HSE06's own levels at 52 k-points. Near the edges the fit misses a point that is left out of it by about 8 meV, on average.", "The bands have a gap of 3.53 eV, against a gap of 2.69 eV in r²SCAN with spin–orbit coupling.", "Within 0.3 eV of their top, the valence bands have maxima at the zone-boundary point k = (0, 0.5, 0.5) (one valley, shared by 2 bands), at a point near k = (0.5, 0.27, 0.39) (4 valleys, 0.21 eV lower), at a point near k = (0.24, 0.48, 0.46) (4 valleys, in one spin–orbit branch, 0.28 eV lower) and at a point near k = (0.24, 0.48, 0.46) (2 valleys, in one spin–orbit branch, 0.28 eV lower). Here k is in the reciprocal axes of the conventional cell. Valleys with a barrier of under 15 meV between them count as one. Where the coupling parts the spins, a valley that is named for a point may lie beside it.", "The highest power factor is sought among the dopings of 10¹⁷ to 10²¹ per cm³ that give the coefficient the carriers' own sign, and leave the Fermi level within 0.5 eV of the gap. At 600 and 900 K it is still rising at one of those limits.", "The remaining notes are on the crystal's structure and ground state.", "Only estimates put some other structures of this formula higher, so one may still be lower. They rest partly on a stored DFT result in the DFT code's r²SCAN, and partly on a structure that a learned potential relaxed, and DFT didn't."]}, "run_times": {"this_property": ["r²SCAN+SOC single point with band energies, 9 runs (16 atoms, 48 k-points): from 13 s (bands at 4 k-points) to 40 s (bands at 91 k-points) on 16 vCPUs (AMD EPYC), summing to 3.7 min.", "Gaussian-process model of a hybrid's correction to the bands, 4 runs: 2 to 6 s each on 4 vCPUs (AMD EPYC), summing to 16 s.", "HSE06+SOC single point with band energies, 3 runs (16 atoms, 24 k-points, light settings): from 3.4 min to 3.8 min (both of those: bands at 12 k-points) on 16 vCPUs, summing to 11 min.", "BoltzTraP2, band interpolation and Boltzmann transport (16 atoms, 32 bands, 343 irreducible k-points): 27 s on 4 vCPUs (AMD EPYC).", "BoltzTraP2, band interpolation and search for valleys (16 atoms, 32 bands, 343 irreducible k-points): 19 s on 4 vCPUs (AMD EPYC).", "Together these used 3.9 vCPU-hours."]}}